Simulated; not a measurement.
{"formula": "Ag(AsF6)F", "space_group": "Pnma", "property": "surface energy and band edges", "of": {"face": "(0 0 1)", "termination": "2 F, with F at 0.38 Å, As (out of AsF2) at 1.09 Å, F at 1.84 Å, 2 F (out of AsF2) at 2.25 Å and F at 3.48 Å beneath it as cut"}, "method": {"name": "r²SCAN on a slab, with HSE06 for the band edges that are marked so", "program": "dft", "known_error": "Magnets with a gap are untested, and on ten faces of other crystals ionisation energies were on average 0.8 eV too low in r²SCAN and 0.4 eV off in HSE06, and up to 1.7 and 1.1 too low."}, "notes": ["The slab was started in the crystal's magnetic order, and no other was tried at the face.", "The band edges are the crystal's own, and leave out the face's states in the gap.", "The moments are sizes, for each element's outermost atoms, however deep those lie. Each is within a sphere whose radius is about 0.4 of its atom's shortest bond, so a change in that bond at the face changes the value by that alone.", "The cut isn't flat, but goes round some atoms.", "The cut breaks 7.4 Ag–F (2.39 Å) bonds per nm², for the two new faces together.", "The slab's atoms weren't shaken in DFT, so any distortion that orders the orbitals at the face may have been missed. In our tests with a U on six faces whose ions have a choice of orbitals, shaking lowered two surface energies, by 12 and 23%.", "The slab is bare and stoichiometric. A learned potential (PET-OMat) chose its cut and starting positions, from which r²SCAN relaxed it, with its middle held. A reconstruction may have been missed.", "The remaining notes are on the crystal's structure and ground state.", "r²SCAN can choose the wrong magnetic order, or give one to a crystal that really has none."], "caution": "Some of these results are doubtful; see the notes after them.", "values": {"surface_energy_J_per_m2": 0.18, "ionisation_energy_eV": 10.67, "electron_affinity_eV": 9.61, "ionisation_energy_hse06_eV": 12.05, "electron_affinity_hse06_eV": 9.12, "gap_at_face_eV": 0.73, "filled_surface_states_above_valence_top_eV": 0.34, "tensile_surface_stress_averaged_over_directions_N_per_m": 0.1, "outer_atoms_move_out_from_slab_middle_A": {"F": -0.25}, "moment_within_spheres_of_topmost_atoms_μB": {"Ag": 0.46}, "their_moment_within_spheres_in_the_crystal_μB": {"Ag": 0.47}}, "structure": {"cell": {"a": 7.645, "b": 7.052, "c": 9.775}, "sites": [["Ag", "4c", 0.1367, 0.25, 0.2425], ["As", "4c", 0.3053, 0.25, 0.5601], ["F", "4c", 0.0134, 0.25, 0.0164], ["F", "4c", 0.1035, 0.25, 0.6334], ["F", "4c", 0.3899, 0.25, 0.1839], ["F", "8d", 0.1215, 0.5747, 0.1718], ["F", "8d", 0.2397, 0.0771, 0.4412]], "relaxed_in": "r²SCAN", "starting_structure": "a measured one from the Crystallography Open Database", "slab": {"atoms": 108, "thickness_A": 29.3, "surface_cell": {"a": 7.05, "b": 7.64, "gamma": 90.0}}}, "ground_state": {"method": "r²SCAN", "program": "dft", "energy_above_hull_meV_per_atom": 0, "magnetic_order": "antiferromagnetic"}, "notes_on_the_results": {"notes": ["The electron affinity lies outside the usual range, so it may be wrong.", "Another cut of this face gives 0.29 J/m².", "The remaining notes are on the crystal's structure and ground state.", "Without a U, the gap in r²SCAN of a compound with moments on an open d shell can be several times too narrow."]}, "run_times": {"this_property": ["The learned potential PET-OMat, first guess at the structure, which DFT may not use (36 atoms): 11 s on 4 vCPUs (AMD EPYC).", "The learned potential PET-OMat, screening and relaxations of candidate slabs, 4 runs: from 2.5 min (at most 96 atoms, 1 face) to 15 min (at most 200 atoms, 8 faces) on 16 vCPUs, summing to 27 min.", "r²SCAN relaxation in a fixed cell, 8 runs (spin-polarised, cell with vacuum): from 1.7 min (72 atoms, 6 k-points, 6 steps) to 6.9 min (108 atoms, 12 k-points, 7 steps) on 16 vCPUs (AMD EPYC), summing to 28 min.", "r²SCAN single point, 15 runs (spin-polarised): from 22 s (36 atoms, 36 k-points) to 3.5 min (108 atoms, 16 k-points, cell with vacuum) on 16 vCPUs (AMD EPYC), summing to 21 min.", "r²SCAN single point with band energies, 5 runs (spin-polarised): from 16 s (36 atoms, 3×3×3 k-mesh, bands at 1 k-point) to 7.0 min (108 atoms, 16 k-points, bands at 16 k-points, cell with vacuum) on 16 vCPUs (AMD EPYC), summing to 23 min.", "HSE06 single point with band energies (36 atoms, 3×3×3 k-mesh, bands at 4 k-points, spin-polarised): 65 s on 32 vCPUs (AMD EPYC).", "HSE06 single point, 4 runs (72 atoms, spin-polarised, cell with vacuum): from 2.2 min (2 k-points) to 14 min (9 k-points) on 16 vCPUs (AMD EPYC), summing to 29 min.", "Together these used 35 vCPU-hours.", "These runs were for 4 cuts of its faces together."]}}